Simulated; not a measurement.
{"formula": "Ti2CrRh5", "space_group": "Pbam", "property": "relaxed structure and formation energy", "method": {"name": "r²SCAN", "program": "dft", "known_error": "On magnetic metals in our tests, it missed measured formation enthalpies by 0.08 eV per atom and volumes by 2% on average. Its competing phases and elements may have used any of our builds. Put on one zero, their energies agreed within 0.13 meV per atom in nine of ten, but about one magnetic run in fifty ended in another state."}, "notes": ["A learned potential took the relaxation's first steps, and DFT finished it. No distortion of lower symmetry was looked for, except any that an order of spins or orbitals brings, so the crystal may be unstable against one.", "The hull is built from a list of measured and predicted phases of these elements, in the same method. Most of those were relaxed by a learned potential and then loosely by DFT, which in a few left the potential's cell as it was.", "In our tests the cohesive energies of 22 transition metals missed by 0.4 eV per atom on average, and a compound carries its elements' errors in proportion.", "The states at the Fermi level are averaged over about 0.1 eV.", "A label such as Rh1 counts that element's sites, in the structure's order.", "The formation energy is relative to ω-Ti (lower in r²SCAN than its usual form), antiferromagnetic bcc Cr and fcc Rh.", "Our list of phases has no other structure of this formula, so none was compared.", "r²SCAN puts the magnetic metals Cr, Fe and Co too low in energy beside many of their compounds, so one that has been made can seem unstable, most of all where that element is among its competing phases. In our tests, the formation energies of CoSb, Co₂P, Zr₂Co, HfCo₂, FeGe, FeSi and Cr₃Si lay about 0.1 to 0.2 eV per atom above measured ones, but those of Pt's alloys with Cr or Fe (CrPt₃, FePt, FePt₃ and Fe₃Pt) lay about as far below.", "r²SCAN can give a metal moments that are too large, or that the real one lacks, and can choose the wrong order."], "structure": {"cell": {"a": 5.361, "b": 10.646, "c": 3.935}, "sites": [["Ti", "4g", 0.1942, 0.3614, 0], ["Cr", "2b", 0, 0, 0.5], ["Rh", "2d", 0, 0.5, 0.5], ["Rh", "4g", 0.2077, 0.1136, 0], ["Rh", "4h", 0.0534, 0.7554, 0.5]], "relaxed_in": "r²SCAN", "before_relaxation": {"source": "a calculated one from the Alexandria database", "space_group": "Pbam", "cell": {"a": 5.401, "b": 10.693, "c": 3.963}, "sites": [["Ti", "4g", 0.1933, 0.3615, 0], ["Cr", "2b", 0, 0, 0.5], ["Rh", "2d", 0, 0.5, 0.5], ["Rh", "4g", 0.2061, 0.1117, 0], ["Rh", "4h", 0.0556, 0.7576, 0.5]]}}, "values": {"formation_energy_eV_per_atom": -0.619, "energy_above_hull_meV_per_atom": 11, "cohesive_energy_eV_per_atom": 5.63, "band_gap_eV": 0.0, "states_at_fermi_level_per_eV_per_atom": 0.69, "unenhanced_sommerfeld_coefficient_mJ_per_K2_per_mol_of_atoms": 1.62, "density_g_per_cm3": 9.79, "volume_Å3_per_atom": 14.04, "magnetic_order": "ferromagnetic", "kind_of_order_is_decided_in_this_method": true, "net_moment_μB_per_formula_unit": 2.72, "dimensions_of_bonding": 3, "is_polar": false, "nearest_neighbours_Å": {"Cr–Rh": 2.56, "Ti–Rh": 2.62}, "neighbours": {"Ti": "10 Rh at 2.62 to 2.77 Å and 2 Cr at 2.96 Å [cuboctahedron]", "Cr": "8 Rh (4 at 2.56, 2 at 2.62 and 2 at 2.68 Å) and 4 Ti at 2.96 Å [cuboctahedron]", "Rh1": "4 Ti at 2.67 Å, 2 Cr at 2.68 Å and 6 Rh (2 at 2.73 and 4 at 2.79 Å) [cuboctahedron]", "Rh2": "2 Cr at 2.56 Å, 4 Ti at 2.62 to 2.77 Å and 6 Rh at 2.79 Å [cuboctahedron]", "Rh3": "1 Cr at 2.62 Å, 4 Ti (2 at 2.64 and 2 at 2.68 Å) and 7 Rh (2 at 2.68, 1 at 2.73 and 4 at 2.79 Å) [cuboctahedron]"}, "shortest_distances_of_other_pairs_Å": {"Ti–Ti": 3.58, "Cr–Cr": 3.94}, "lowest_mixture_of_other_formulas": [{"formula": "TiRh3", "space_group": "Pm-3m", "share_of_atoms": 0.5, "formation_energy_eV_per_atom": -0.671, "structure_is_from": "the Materials Project"}, {"formula": "TiRh2", "space_group": "Pnma", "share_of_atoms": 0.375, "formation_energy_eV_per_atom": -0.785, "structure_is_from": "OQMD"}, {"formula": "Cr", "share_of_atoms": 0.125}], "energy_above_that_mixture_meV_per_atom": 11}, "run_times": {"relaxation_and_ground_state": ["The learned potential PET-OMat, first guess at the structure, which DFT may not use (16 atoms): 9 s on 4 vCPUs (AMD EPYC).", "r²SCAN single point, 2 runs (16 atoms): 37 s (192 k-points, light settings) and 40 s (48 k-points, spin-polarised) on 4 vCPUs (Intel Xeon).", "r²SCAN single point, 14 runs (spin-polarised): from 11 s (16 atoms, 192 k-points, light settings) to 2.2 min (32 atoms, 224 k-points) on 16 vCPUs, summing to 11 min.", "r²SCAN relaxation, 2 runs (spin-polarised): 19 s (16 atoms, 180 k-points, 5 steps) and 98 s (32 atoms, 96 k-points, 4 steps) on 16 vCPUs.", "r²SCAN single point with band energies (16 atoms, 448 k-points, bands at 193 k-points, spin-polarised): 54 s on 16 vCPUs (AMD EPYC).", "Together these used 3.9 vCPU-hours."]}}